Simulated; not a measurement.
{"formula": "K2AgCl2F2", "space_group": "Cmce", "property": "orbital make-up of the electronic states", "method": {"name": "r²SCAN, with Löwdin's projections of the states", "program": "our DFT code", "known_error": "In our tests on 61 crystals, our DFT code and VASP agreed within 0.05 eV on a centre and 1 point on a share nine times in ten, but another choice of orbitals often changes a share by 10 to 60% of itself, and typically moves a centre by 0.1 eV, or by 0.3 for an early metal's d and 0.7 for a metal's p."}, "notes": ["Our DFT code projects the states on free atoms' orbitals, made orthogonal by Löwdin's method, and our own script averages over energy, so counts and shares are approximate.", "A shell's centre is the mean energy of the middle 80% of its filled states, over all its element's atoms, and its marks are the means around their 10% and 90% points. Its count includes its share of the bonds, so a formally empty shell has one too.", "What a shell has below the lowest energy that is counted, as in the 2s bands of N, O and F, is left out, so its count can be short.", "Energies are from the valence-band top, and states are counted down to −12 eV, or −17 for K 3p. A shell may have gaps between its marks, so its centre is a mean and needn't be a level. Weight in a distant band can pull a mark far out, and the centre too.", "The shares of the highest filled and the lowest empty state are means over any states that are degenerate with them. Those within 0.3 eV can differ, since a flatter band nearby can outweigh that state.", "The rest of the states lies in shells that aren't named, such as most elements' outer s, or in no orbital, as between the atoms. Most metals' empty p shells aren't projected on, so their neighbours' counts and shares take in part of that weight.", "The remaining notes are on the crystal's structure and ground state.", "r²SCAN can choose the wrong magnetic order, or give one to a crystal that really has none."], "caution": "The crystal's structure or ground state is in some doubt; see the notes after the results.", "structure": {"cell": {"a": 15.089, "b": 6.397, "c": 6.374}, "sites": [["K", "8d", 0.3772, 0, 0], ["Ag", "4a", 0, 0, 0], ["Cl", "8d", 0.1641, 0, 0], ["F", "8f", 0, 0.2126, 0.2539]], "relaxed_in": "r²SCAN", "starting_structure": "a calculated one, made by putting other elements into a structure from the Materials Project or the Crystallography Open Database and relaxing it with the learned potential PET-OMat"}, "values": {"filled_shells": {"K 3p": {"electrons_per_atom": 6.0, "centre_eV": -12.03, "lower_mark_eV": -12.1, "upper_mark_eV": -12.0}, "Ag 4d": {"electrons_per_atom": 9.4, "centre_eV": -3.03, "lower_mark_eV": -4.8, "upper_mark_eV": -1.1}, "Cl 3p": {"electrons_per_atom": 5.6, "centre_eV": -1.94, "lower_mark_eV": -3.7, "upper_mark_eV": -1.2}, "F 2p": {"electrons_per_atom": 5.7, "centre_eV": -3.38, "lower_mark_eV": -5.0, "upper_mark_eV": -1.8}}, "shares_within_0.3_eV_of_the_valence_band_top_percent": {"Ag 4d": 39, "Cl 3p": 34, "F 2p": 25, "the rest": 2}, "shares_within_0.3_eV_of_the_conduction_band_bottom_percent": {"Ag 4d": 47, "Cl 3p": 28, "F 2p": 22, "the rest": 3}, "shares_of_the_highest_filled_state_percent": {"Ag 4d": 49, "F 2p": 46, "Cl 3p": 4, "the rest": 1}, "shares_of_the_lowest_empty_state_percent": {"Ag 4d": 48, "Cl 3p": 28, "F 2p": 20, "the rest": 3}}, "ground_state": {"method": "r²SCAN", "program": "our DFT code", "energy_above_hull_meV_per_atom": 0, "magnetic_order": "antiferromagnetic", "kind_of_order_is_decided_in_this_method": false}, "notes_on_the_results": {"notes": ["The highest energy at which K 3p holds most of the states is −11.88 eV, and the next band begins 5.90 eV above that.", "The remaining notes are on the crystal's structure and ground state.", "The magnetic order is undecided, since the lowest states are too close to rank with confidence.", "The gap depends on the order: in r²SCAN and on the same k-points, another state, with a net moment of 1.0 μB per formula unit, has a gap that is 0.07 eV narrower.", "Without a U, the gap in r²SCAN of a compound with moments on an open d shell can be several times too narrow."]}, "run_times": {"this_property": ["Our DFT code, r²SCAN single point with density of states (28 atoms, 75 k-points, 324-point k-mesh for the density of states, spin-polarised): 1.8 min on 16 vCPUs (Intel Xeon)."]}}